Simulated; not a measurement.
{"formula": "CaRh2Bi2", "space_group": "P2_1/m", "property": "Bader charges", "method": {"name": "r²SCAN, with Bader's analysis of the density", "program": "our DFT code", "known_error": "In our tests on over 100 crystals, our DFT code's and VASP's mean charges of an element differed by 0.01 e in the median, and by about 0.3 e at most, in perchlorates, where our DFT code's match a calculation with all the electrons."}, "notes": ["Sites are numbered by element in the order of the structure's list, and are given only where an element's atoms differ by 0.05 e or more.", "A Bader charge is not an oxidation state: in a salt it's usually smaller, and in an alloy it also counts how the atoms share the space.", "Our own script averages the atoms' charges, and gives any maximum of the density on a bond between two like atoms of a non-metal or metalloid to those atoms.", "Electrons between the atoms, as in an electride, count as an atom's unless the density has a maximum there.", "The values leave out spin–orbit coupling."], "structure": {"cell": {"a": 4.929, "b": 4.654, "c": 10.307, "beta": 96.6}, "sites": [["Ca", "2e", 0.2449, 0.25, 0.2638], ["Rh", "2e", 0.2131, 0.25, 0.873], ["Rh", "2e", 0.6734, 0.25, 0.4975], ["Bi", "2e", 0.2081, 0.25, 0.6159], ["Bi", "2e", 0.7429, 0.25, 0.99]], "relaxed_in": "r²SCAN", "starting_structure": "a calculated one from the Alexandria database"}, "values": {"mean_charges_e": {"Ca": 1.45, "Rh": -0.78, "Bi": 0.06}, "charges_of_unlike_sites_e": {"Rh1": -0.83, "Rh2": -0.74}, "mean_basin_volumes_Å3": {"Ca": 15.4, "Rh": 23.6, "Bi": 27.4}}, "ground_state": {"method": "r²SCAN", "program": "our DFT code", "energy_above_hull_meV_per_atom": 103, "magnetic_order": "none"}, "run_times": {"this_property": ["Our DFT code, r²SCAN single point with Bader charges (10 atoms, 384 k-points): 35 s on 16 vCPUs (Intel Xeon)."]}}